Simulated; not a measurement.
{"formula": "CaZnSnAs2", "space_group": "Cmc2_1", "property": "effective masses", "method": {"name": "r²SCAN without spin–orbit coupling or phonons, as the bare bands' conductivity masses, averaged over each edge's carriers at 300 K", "program": "The DFT code and BoltzTraP2 26.3.1", "known_error": "In our tests against HSE06 with spin–orbit coupling, r²SCAN's mean masses were 8% off for the electrons of 12 semiconductors and 13% off for the holes of nine, which were mostly too light."}, "notes": ["A carrier's mass is the harmonic mean over directions.", "The distance to the next band is the least at one k-point, among the states within 0.1 eV of the edge.", "Spin–orbit coupling on its heavy atoms can change the masses markedly.", "Coordinates of k are in the reciprocal axes of the conventional cell."], "caution": "Some of these results are doubtful; see the notes after them.", "values": {"electron_mass_mₑ": 0.44, "electron_masses_by_direction_mₑ": {"along a": 0.27, "along c": 0.63, "along b": 0.64}, "electron_density_of_states_mass_mₑ": 1.7, "effective_density_of_conduction_states_at_300_K_per_cm3": 5.6e+19, "conduction_bottom_at": "zone-boundary point k = (0.5, 0.5, 0)", "distance_to_the_next_conduction_band_eV": 0.0, "hole_mass_mₑ": 0.62, "hole_masses_by_direction_mₑ": {"along b": 0.4, "along a": 0.82, "along c": 0.92}, "hole_density_of_states_mass_mₑ": 1.1, "effective_density_of_valence_states_at_300_K_per_cm3": 2.7e+19, "valence_top_at": "near k = (0, 0, 0.28)", "distance_to_the_next_valence_band_eV": 0.04}, "structure": {"cell": {"a": 4.095, "b": 14.641, "c": 8.237}, "sites": [["Ca", "4a", 0, 0.1757, 0], ["Zn", "4a", 0, 0.3967, 0.1929], ["Sn", "4a", 0, 0.0841, 0.3632], ["As", "4a", 0, 0.1957, 0.6355], ["As", "4a", 0, 0.4746, 0.4678]], "relaxed_in": "r²SCAN", "starting_structure": "a calculated one from the Open Quantum Materials Database"}, "ground_state": {"method": "r²SCAN", "program": "dft", "energy_above_hull_meV_per_atom": 84, "magnetic_order": "none"}, "notes_on_the_results": {"notes": ["HSE06 puts the conduction bottom near k = (0, 1, 0.37), so the electrons' masses may differ from these.", "The remaining notes are on the crystal's structure and ground state.", "At its size, the gap in r²SCAN is typically 20 to 40% too narrow, by our tests, and can be under half the real one."]}, "run_times": {"this_property": ["r²SCAN single point with band energies (10 atoms, 40 k-points, bands at 56 k-points): 22 s on 4 vCPUs (AMD EPYC).", "r²SCAN single point with band energies, 5 runs (10 atoms, 40 k-points): from 14 s to 31 s (both of those: bands at 320 k-points) on 16 vCPUs (AMD EPYC), summing to 98 s.", "BoltzTraP2, band interpolation and Boltzmann transport (10 atoms, 5 bands, 780 irreducible k-points): 26 s on 4 vCPUs (Intel Xeon).", "Together these used 29 vCPU-minutes."]}}